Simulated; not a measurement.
{"formula": "MgSc2HfO6", "space_group": "R3", "property": "Seebeck coefficient against doping and temperature", "of": {"carriers": "holes"}, "method": {"name": "Boltzmann equation at a constant relaxation time, on r²SCAN's bands with spin–orbit coupling", "program": "The DFT code and BoltzTraP2 26.3.1", "known_error": "In our only tests with gaps over 1 eV in r²SCAN, on three oxides and TiCoSb, whose gaps reach 2.2 eV, it fell short of all 14 measured coefficients, typically by a third."}, "notes": ["BoltzTraP2 interpolated the bands from 306 k-points that symmetry leaves distinct, and misses further points near the edges by about 1 meV.", "Each mass is that of one parabolic band with as many holes and the same conductivity or Seebeck coefficient.", "The values without an axis are for grains of all orientations side by side.", "While one sign of carrier conducts, the coefficient depends on how the relaxation time changes with energy, and not on its length. The second set of values has scattering in proportion to the density of states, which in doped crystals missed measurements by more, nearly always falling short, and sometimes had the wrong sign.", "Doping only moves the Fermi level in the static crystal's bands, which is crude at 10²¹ per cm³. Phonon drag and polarons are left out, and whether the crystal can be so doped or so heated isn't calculated.", "The remaining notes are on the crystal's structure and ground state.", "The gap in r²SCAN is typically 20 to 30% too narrow, by our tests."], "caution": "Some of these results are doubtful; see the notes after them.", "structure": {"cell": {"a": 5.311, "c": 14.216}, "sites": [["Mg", "3a", 0, 0, 0], ["Sc", "3a", 0, 0, 0.2129], ["Sc", "3a", 0, 0, 0.7102], ["Hf", "3a", 0, 0, 0.5005], ["O", "9b", 0.0061, 0.3057, 0.1057], ["O", "9b", 0.0371, 0.6669, 0.2709]], "relaxed_in": "r²SCAN", "starting_structure": "a calculated one from the Alexandria database"}, "values": {"net_doping_per_cm3": [1e+18, 1e+19, 1e+20, 1e+21], "seebeck_coefficient_microvolt_per_K": {"300 K": [828, 630, 432, 238], "600 K": [885, 687, 488, 290], "900 K": [910, 712, 513, 314]}, "seebeck_coefficient_with_scattering_by_density_of_states_microvolt_per_K": {"300 K": [751, 553, 357, 179], "600 K": [861, 663, 465, 271], "900 K": [904, 706, 507, 310]}, "seebeck_coefficient_by_axis_microvolt_per_K": {"a": {"300 K": [816, 618, 420, 228], "600 K": [881, 683, 485, 287], "900 K": [910, 712, 513, 315]}, "c": {"300 K": [844, 646, 448, 251], "600 K": [890, 691, 493, 294], "900 K": [910, 712, 513, 314]}}, "conductivity_over_relaxation_time_1e18_per_ohm_m_s": {"300 K": [0.0044, 0.044, 0.43, 4.1], "600 K": [0.0031, 0.031, 0.31, 3.0], "900 K": [0.0024, 0.024, 0.24, 2.4]}, "conductivity_over_relaxation_time_by_axis_1e18_per_ohm_m_s": {"a": {"300 K": [0.0038, 0.038, 0.38, 3.5], "600 K": [0.0025, 0.025, 0.25, 2.4], "900 K": [0.002, 0.02, 0.2, 1.9]}, "c": {"300 K": [0.0054, 0.054, 0.54, 5.3], "600 K": [0.0041, 0.041, 0.41, 4.0], "900 K": [0.0033, 0.033, 0.33, 3.2]}}, "fermi_level_below_the_valence_band_top_eV": {"300 K": [-0.18, -0.12, -0.06, 0.0], "600 K": [-0.43, -0.31, -0.19, -0.07], "900 K": [-0.69, -0.51, -0.33, -0.15]}, "conductivity_mass_in_electron_masses": {"300 K": [6.5, 6.5, 6.5, 6.8], "600 K": [9.2, 9.2, 9.2, 9.5], "900 K": [12, 12, 12, 12]}, "seebeck_mass_in_electron_masses": {"300 K": [13, 13, 13, 13], "600 K": [10, 10, 10, 10], "900 K": [8.4, 8.4, 8.4, 8.2]}, "highest_power_factor_over_relaxation_time_1e10_W_per_m_K2_s": {"300 K": 23, "600 K": 25, "900 K": 23}, "doping_at_that_power_factor_per_cm3": {"300 K": 1e+21, "600 K": 1e+21, "900 K": 1e+21}, "seebeck_coefficient_at_that_power_factor_microvolt_per_K": {"300 K": 238, "600 K": 290, "900 K": 314}, "gap_of_these_bands_eV": 5.09}, "ground_state": {"method": "r²SCAN", "program": "dft", "energy_above_hull_meV_per_atom": 49, "magnetic_order": "none"}, "notes_on_the_results": {"notes": ["The holes are so heavy that they may hop rather than move in bands, which the calculation assumes.", "The bands have a gap of 5.09 eV, against a gap of 5.13 eV without spin–orbit coupling.", "Within 0.3 eV of their top, the valence bands have maxima at Γ (one valley, shared by 2 bands), at a point near k = (0.38, 0.17, 0.32) (6 valleys, in one spin–orbit branch, 0.01 eV lower), at a point near k = (0.4, 0.17, 0.35) (6 valleys, in one spin–orbit branch, 0.03 eV lower), at Γ (one valley, 0.06 eV lower) and further off at other points. Here k is in the reciprocal axes of the conventional cell. Valleys with a barrier of under 15 meV between them count as one. Where the coupling parts the spins, a valley that is named for a point may lie beside it.", "The highest power factor is sought among the dopings of 10¹⁷ to 10²¹ per cm³ that give the coefficient the carriers' own sign, and leave the Fermi level within 0.5 eV of the gap. At 300, 600 and 900 K it is still rising at one of those limits."]}, "run_times": {"this_property": ["r²SCAN+SOC single point with band energies, 2 runs (10 atoms, 98 k-points): 17 s (bands at 60 k-points) and 64 s (bands at 286 k-points) on 16 vCPUs (Intel Xeon).", "BoltzTraP2, band interpolation and Boltzmann transport (10 atoms, 26 bands, 306 irreducible k-points): 14 s on 4 vCPUs (AMD EPYC).", "BoltzTraP2, band interpolation and search for valleys (10 atoms, 26 bands, 306 irreducible k-points): 3 s on 4 vCPUs (AMD EPYC).", "Together these used 23 vCPU-minutes."]}}